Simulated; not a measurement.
{"title": "A matched pair for the selective deposition of Ru: Ru(PhEt)(Et-chd), with no inhibitor, on oxidised Mo and on SiO₂", "precursor": "Ru(PhEt)(Et-chd) [(1-ethyl-1,4-cyclohexadiene)(ethylbenzene)ruthenium]", "co-reactant": "H₂ [hydrogen]", "series": ["Selective deposition: Ru(PhEt)(Et-chd) [(1-ethyl-1,4-cyclohexadiene)(ethylbenzene)ruthenium], with no inhibitor, on two surfaces. The first is each member in turn, and the second is amorphous SiO₂ with 4.1 OH per nm²", "Selective deposition: each precursor, with no inhibitor, on two surfaces. The first is amorphous MoO₃ with 4.1 OH per nm² (a model of molybdenum's native oxide), and the second is amorphous SiO₂ with 4.1 OH per nm²"], "method": "Plane-wave PAW DFT, on periodic slabs. Learned potentials quenched any glass and proposed the poses and paths, and r²SCAN+rVV10 refined the lowest, so it gives the structures, bond lengths and charges. The other functionals' energies are single points on those structures, with hybrids only where the slab has a gap. A lower pose or path may exist, and only a few sorts of first reaction were searched.", "known_errors": "Such calculations failed our test of whether they predict a measured selectivity. A kinetic rule, which we fixed beforehand, turned their energies into a call of growth on one surface, on the other, or with no selectivity. It was right for 22 of 50 published cases (44%), where always saying “no selectivity” is right for 25. Of the 25 selective cases it got 6 and had 3 backwards, and it called 9 of the other 25 selective. Where all the functionals agreed it was right for 19 of 38. On 24 further cases it got 11, as does that same guess. This tests the slabs, the energies and that rule together, and says nothing of any one energy's accuracy. The simpler comparisons of rates that are given here weren't tested themselves, and neither they nor the methods' agreement should be read as a forecast of whether or where a film grows. Each surface is one small, ideal patch, which is taken to stay as it is. A rate is that of the most reactive site that was found, however scarce, so a face with few such sites can seem as reactive as one with many. Steps, grain boundaries, dirt, later reactions, the precursor's decomposition in the gas and the growth of nuclei are left out, so a ratio of first steps' rates isn't a film's selectivity. This method's transition states missed our check against measurements: r²SCAN+rVV10 put 18 of 19, mostly of small molecules on silicon and metals, lower against the gas than experiments do, and was off by 0.38 eV on average (76% of their mean size, or 3.7 decades in a rate at 250 °C), and rev-vdW-DF2 by 0.30 eV (59%). A second check judged r²SCAN+rVV10's mean errors by pass marks that we fixed beforehand. Its measurements are mostly of small molecules, and its desorptions mostly of weakly bound ones, near 200 K. The 55 free-energy barriers to desorption from metals were 22% off, mostly too high, which passes, but is no better than guessing one value for all (rev-vdW-DF2 was 30% off, mostly too low, and misses). Without Au and Ag r²SCAN+rVV10's error is 32%, which would miss. The 31 on bare oxides and graphite were 18% off, which passes (rev-vdW-DF2 was 29% off, and misses). The 20 prefactors of desorption were 1.5 decades off, mostly too high, which only just passes, but is no better than guessing one value for all. The 16 free-energy barriers to a first reaction on metals were 26% off, mostly too low, which misses (rev-vdW-DF2 was 26% off, mostly too low, and misses). The 14 free-energy barriers to a layer's decomposition on metals were 51% off, mostly too high, which misses, and is no better than guessing one value for all (rev-vdW-DF2 was 50% off, and misses). The worst was four times too high, in a perfect layer that left its fragments no free site, and 3 more layers gave no value. The 10 chances that a precursor reacts at a collision were 4.2 decades off, too high in 8, which misses, and is no better than guessing one value for all (rev-vdW-DF2 was 4.0 decades off, too high in 8, and misses). About half of those references are our estimates from the dose that saturates a face, whereas the calculation is for its best site. The 12 chances that H₂ or CH₄ reacts at a collision with a metal were 1.6 decades off, too high in 12, which passes (rev-vdW-DF2 was 1.0 decades off, too high in 10, and passes). The 43 full layers' densities were 27% off, which misses. On metals the outcome was right for 42 of 43 molecules that react on heating, and 18 of 27 that leave whole, which misses. Another 5 of its slowest cases hadn't ended. No rate was checked for a precursor of Mo, Ru or Hf, on a native oxide, or for any precursor on a layer. The SiO₂ slab isn't in its lowest form. The values here count from the slab as it was prepared, unless they say otherwise.", "definitions": "Energies are electronic ones, in eV, with no zero-point term. A binding energy, a top and a reaction energy count from the surface and the molecule apart, and are negative where they lie lower. A reaction's top is its highest saddle, or what stands in for one, and its products may lie higher still. Its barrier is that top above the whole molecule's bound state, as it's given. No barrier was searched between that state and the gas or a path's start, so the desorption barrier is taken as the binding's size. A reaction's values are those of the site where its path was followed, and its product may lie lower at another. A table of the fastest reaction's rates takes each method's own fastest at each temperature. A star marks what is bound to the surface, and ·H a molecule or ligand that has taken up a hydrogen.", "rates": {"about": "Rates are by transition-state theory, from each named method's energies on r²SCAN+rVV10's structures, with a value for each temperature. The spread is the range of the methods' logarithms. rev-vdW-DF2 and optB88-vdW are close kin, so their agreement shows little. Gases are ideal, with their translation, rigid rotation, symmetry number and spin. Calculated vibrations are r²SCAN+rVV10's harmonic ones, of the whole molecule and of the surface's light atoms that it engages. A small imaginary one counts as real, and any under 50 cm⁻¹ is raised to that. Estimated vibrations come from a rule of ours, which turns a gas's rigid motions into soft vibrations and is fitted to calculated ones, so their prefactors are only typical ones. On 919 calculated states, most of them outside that fit, it misses the free energy's thermal part by 12% on average (about 13-fold in a rate at 280 °C), and by far more with bulky ligands, so it's shifted to match a like calculated state where there is one. Where H₂ meets a precursor's fragment, the estimate for a top or an added product is instead the median of the like calculated ones, which misses those by 7% on average. Every site is taken to cover 0.2 nm², to match the calculated one, to ignore its neighbours and to trap each molecule that strikes it while it's empty. Desorption follows from that by detailed balance. “At once” marks a constant over kT/h, about 10¹³ s⁻¹, where this theory fails and no spread is given. A reaction's rate is how fast an unreacted site is converted for good, if that were its only reaction. A product can fall back until its by-product leaves, or until a further step uses it up, which is assumed to take a second. Only the time that a site spends unreacted is counted, so a rate can exceed that step's. The rate includes the wait for a molecule, so it can't exceed the collisions, and methods that all reach that limit may still differ on the barrier. Tunnelling, other conformers and a weakly bound molecule's free gliding are left out, so the spread isn't the whole error. These are single steps on an ideal face, and not rates of growth.", "celsius": [150, 250, 350], "pressures_Pa": {"precursor": 10, "co-reactant": 100}}, "surfaces": {"oxidised Mo": {"is": "amorphous MoO₃ with 4.1 OH per nm² (a model of molybdenum's native oxide)", "note": "This is one patch of 1.5 nm² of one glass, whose sites differ from each other and from other patches'. It has a hollow about 5 Å deep. All of its Mo is Mo(VI), where a real native oxide has lower oxides and the metal beneath it, which can take or give electrons.", "slab's_band_edges_from_the_vacuum_eV": {"r²SCAN+rVV10": {"highest_filled": -8.36, "lowest_empty": -6.07}, "HSE06-D3(BJ)": {"highest_filled": -9.15, "lowest_empty": -5.84}}}, "SiO₂": {"is": "amorphous SiO₂ with 4.1 OH per nm²", "note": "This is one patch of 1.5 nm² of one glass, whose sites differ from each other and from other patches'. It has strained small rings, and hollows about 5 Å deep.", "its_form_here": "These are the values of another form of the surface, 0.02 eV below the prepared one in r²SCAN+rVV10, to which it relaxed once a molecule was taken off.", "slab's_band_edges_from_the_vacuum_eV": {"r²SCAN+rVV10": {"highest_filled": -7.92, "lowest_empty": -1.73}, "HSE06-D3(BJ)": {"highest_filled": -8.86, "lowest_empty": -1.54}}}}, "precursor_on_the_clean_surfaces": {"oxidised Mo": {"cell": "1.46 nm², 105 atoms before the gas, 1×1 k-points and 540 eV", "doubts": ["Some of these results are doubtful; see the notes after them."], "whole_molecule": {"shortest_distances_Å": {"its Ru to the face's O": 2.05}, "its_most_stretched_bond": "Ru–C, by 9%", "bader_charge_of_the_bound_molecule_e": 1.71, "binding_energy_eV": {"r²SCAN+rVV10": -2.33, "rev-vdW-DF2": -1.85, "optB88-vdW": -2.38, "HSE06-D3(BJ)": -2.19, "spread": "0.53 eV (23%)"}, "vibrations": "calculated", "desorption": {"log10_rate_constant_per_second": {"r²SCAN+rVV10": [-6.5, -1.6, 1.7], "rev-vdW-DF2": [-0.7, 3.1, 5.6], "optB88-vdW": [-7.1, -2.1, 1.3], "HSE06-D3(BJ)": [-4.8, -0.3, 2.8], "spread": [6.4, 5.2, 4.3]}}}, "fastest_reaction_by_r²SCAN+rVV10_at_250_C": {"equation": "Ru(PhEt)(Et-chd) → Ru(PhEt)* + Et-chd", "doubts": ["Some of these results are doubtful; see the notes after them."], "sort": "loss of its Et-chd to the gas", "lengths_at_its_top_Å": {"Ru–C, parting": 4.18, "Ru–O, forming": 2.06}, "barrier_eV": {"r²SCAN+rVV10": 1.09, "rev-vdW-DF2": 1.03, "optB88-vdW": 0.99, "HSE06-D3(BJ)": 0.98, "spread": "0.11 eV (10%)"}, "vibrations": "calculated and estimated", "notes_on_the_results": {"doubts": ["A constrained structure stands in for its transition state, so its rate is rough."]}}, "other_reactions": [{"equation": "O–H* + Ru(PhEt)(Et-chd) → O–Ru(Et-chd)(PhEt·H)*", "r²SCAN+rVV10": {"reaction_energy_eV": -1.43}, "notes_on_the_results": {"doubts": ["At 250 °C its product mostly falls back."]}}, {"equation": "Ru(PhEt)(Et-chd) → C₁₆H₂₁Ru* + H*, by C–H scission", "doubts": ["Some of these results are doubtful; see the notes after them."], "r²SCAN+rVV10": {"reaction_energy_eV": -2.03}, "notes_on_the_results": {"doubts": ["Its top is a constrained structure, and no saddle.", "At 250 °C its product mostly falls back."]}}, {"equation": "O–H* + Ru(PhEt)(Et-chd) → O–Ru(PhEt)(Et-chd·H)*", "doubts": ["Some of these results are doubtful; see the notes after them."], "r²SCAN+rVV10": {"reaction_energy_eV": -1.8}, "notes_on_the_results": {"doubts": ["Its top is a constrained structure, and no saddle.", "Its reaction energy is that of a lower form of the product, to which no way was calculated."]}}], "notes_on_the_results": {"doubts": ["D3's coefficients for Mo switch near these structures, by a step of about 0.18 eV for each such atom, so HSE06-D3(BJ)'s values are less sure."]}}}, "co_reactant_on_the_clean_surface": {"oxidised Mo": {"cell": "1.46 nm², 105 atoms before the gas, 1×1 k-points and 540 eV", "doubts": ["Some of these results are doubtful; see the notes after them."], "whole_molecule": {"shortest_distances_Å": {"its H to the face's H": 2.06}, "bader_charge_of_the_bound_molecule_e": 0.01, "binding_energy_eV": {"r²SCAN+rVV10": -0.12, "rev-vdW-DF2": -0.12, "optB88-vdW": -0.14, "HSE06-D3(BJ)": -0.16, "ωB97M-V": -0.12, "spread": "0.04 eV (33%)"}, "vibrations": "calculated", "desorption": {"log10_rate_constant_per_second": {"r²SCAN+rVV10": ["at once", "at once", "at once"], "rev-vdW-DF2": ["at once", "at once", "at once"], "optB88-vdW": [12.8, 12.9, 13.0], "HSE06-D3(BJ)": [12.6, 12.7, 12.8], "ωB97M-V": ["at once", "at once", 13.1]}}}, "fastest_reaction_by_r²SCAN+rVV10_at_250_C": {"equation": "OH* + H₂ → H* + H₂O", "doubts": ["Its top is the highest structure on the lowest way through all that DFT's search calculated, and may be no true saddle.", "Some of these results are doubtful; see the notes after them."], "sort": "condensation of its H–H with the face's O–H group", "lengths_at_its_top_Å": {"H–H, parting": 1.04, "H–O, forming": 1.22, "Mo–H, forming": 2.0}, "barrier_eV": {"r²SCAN+rVV10": 1.15, "rev-vdW-DF2": 1.14, "optB88-vdW": 1.17, "HSE06-D3(BJ)": 1.1, "ωB97M-V": 1.41, "spread": "0.31 eV (27%)"}, "top_eV": {"r²SCAN+rVV10": 1.03, "rev-vdW-DF2": 1.02, "optB88-vdW": 1.03, "HSE06-D3(BJ)": 0.94, "ωB97M-V": 1.29, "spread": "0.35 eV (34%)"}, "reaction_energy_with_the_by_product_in_the_gas_eV": {"r²SCAN+rVV10": 1.98, "rev-vdW-DF2": 1.87, "optB88-vdW": 1.92, "HSE06-D3(BJ)": 1.58, "ωB97M-V": 1.69, "spread": "0.40 eV (20%)"}, "desorption_barrier_of_the_by_product_eV": {"r²SCAN+rVV10": 1.81, "rev-vdW-DF2": 1.64, "optB88-vdW": 1.67, "HSE06-D3(BJ)": 1.67, "ωB97M-V": 1.6, "spread": "0.21 eV (12%)"}, "vibrations": "calculated", "log10_prefactor_per_second_at_250_C": 10.7, "notes_on_the_results": {"doubts": ["An approximate top stands in for its transition state, so its rate is rough."]}}, "log10_rate_of_the_fastest_reaction_per_site_per_second": {"rev-vdW-DF2": [-14.7, -11.6, -8.6], "optB88-vdW": [-15.0, -12.1, -9.0], "HSE06-D3(BJ)": [-11.1, -8.8, -6.3], "ωB97M-V": [-13.1, -10.0, -7.5]}, "other_reactions": [{"equation": "H₂ → H* + H*", "doubts": ["Some of these results are doubtful; see the notes after them."], "r²SCAN+rVV10": {"top_eV": 1.52, "reaction_energy_eV": 1.02}, "notes_on_the_results": {"doubts": ["At 250 °C its product mostly falls back.", "Its reaction energy is that of a lower form of the product, to which no way was calculated."]}}], "notes_on_the_results": {"doubts": ["D3's coefficients for Mo switch near these structures, by a step of about 0.18 eV for each such atom, so HSE06-D3(BJ)'s values are less sure."]}}}, "co_reactant_on_what_the_precursor_leaves_at_250_C": {"oxidised Mo": {"cell": "1.46 nm², 124 atoms before the gas, 1×1 k-points and 540 eV", "doubts": ["Some of these results are doubtful; see the notes after them."], "whole_molecule": {"shortest_distances_Å": {"its H to the face's Ru": 1.69}, "its_most_stretched_bond": "H–H, by 16%", "bader_charge_of_the_bound_molecule_e": 0.08, "binding_energy_eV": {"r²SCAN+rVV10": -0.28, "rev-vdW-DF2": -0.1, "optB88-vdW": -0.19, "HSE06-D3(BJ)": -0.78, "spread": "0.68 eV (243%)"}, "vibrations": "calculated", "desorption": {"log10_rate_constant_per_second": {"r²SCAN+rVV10": ["at once", "at once", "at once"], "rev-vdW-DF2": ["at once", "at once", "at once"], "optB88-vdW": ["at once", "at once", "at once"], "HSE06-D3(BJ)": [8.2, 9.7, 10.7]}}}, "fastest_reaction_by_r²SCAN+rVV10_at_250_C": {"equation": "Ru(PhEt)* + H₂ → Ru(H₂)* + PhEt", "doubts": ["Some of these results are doubtful; see the notes after them."], "sort": "displacement of the fragment's PhEt", "lengths_at_its_top_Å": {"Ru–C, parting": 2.75, "Ru–H, forming": 2.39}, "barrier_eV": {"r²SCAN+rVV10": 0.85, "rev-vdW-DF2": 0.69, "optB88-vdW": 0.64, "HSE06-D3(BJ)": 1.2, "spread": "0.56 eV (66%)"}, "reaction_energy_with_the_by_product_in_the_gas_eV": {"r²SCAN+rVV10": 1.29, "rev-vdW-DF2": 1.24, "optB88-vdW": 1.35, "HSE06-D3(BJ)": 1.07, "spread": "0.28 eV (22%)"}, "vibrations": "calculated and estimated", "log10_prefactor_per_second_at_250_C": 15.3, "notes_on_the_results": {"doubts": ["A constrained structure stands in for its transition state, so its rate is rough."]}}, "log10_rate_of_the_fastest_reaction_per_site_per_second": {"r²SCAN+rVV10": [-5.4, -2.5, -0.7], "rev-vdW-DF2": [-4.8, -2.1, -0.4], "optB88-vdW": [-6.2, -3.1, -1.1], "HSE06-D3(BJ)": [-2.9, -0.5, 0.9], "spread": [3.3, 2.6, 2.0]}, "other_reactions": [{"equation": "Ru(PhEt)* + H₂ → RuH(PhEt·H)*", "doubts": ["Its top is the highest structure on the lowest way through all that DFT's search calculated, and may be no true saddle.", "Some of these results are doubtful; see the notes after them."], "notes_on_the_results": {"doubts": ["At 250 °C its product mostly falls back.", "The total spin changes on its way, and that crossing wasn't calculated."]}}, {"equation": "Ru(PhEt)* + H₂ → RuH(PhEt)* + H*, with that H on an atom that held the fragment", "doubts": ["Some of these results are doubtful; see the notes after them."], "notes_on_the_results": {"doubts": ["Its top is a constrained structure, and no saddle.", "At 250 °C its product mostly falls back."]}}], "notes_on_the_results": {"doubts": ["The face has rearranged under the bound molecule, in that 1 of its Mo–O and 4 of its Ru–C bonds parted. The binding includes that, and no barrier to it was searched for.", "D3's coefficients for Mo switch near these structures, by a step of about 0.18 eV for each such atom, so HSE06-D3(BJ)'s values are less sure.", "The relaxation of the bound molecule ran out of steps, with a largest force of 0.05 eV/Å.", "The program warned of the electronic state or energy of the bound molecule (changed order)."]}}, "SiO₂": {"cell": "1.45 nm², 140 atoms before the gas, 1×1 k-points and 540 eV", "whole_molecule": {"shortest_distances_Å": {"its H to the face's O": 2.64}, "bader_charge_of_the_bound_molecule_e": 0.0, "binding_energy_eV": {"r²SCAN+rVV10": -0.07, "rev-vdW-DF2": -0.08, "optB88-vdW": -0.11, "HSE06-D3(BJ)": -0.09, "ωB97M-V": -0.09, "spread": "0.04 eV"}, "vibrations": "calculated", "desorption": {"log10_rate_constant_per_second": {"r²SCAN+rVV10": ["at once", "at once", "at once"], "rev-vdW-DF2": ["at once", "at once", "at once"], "optB88-vdW": [12.9, 12.9, 13.0], "HSE06-D3(BJ)": ["at once", "at once", 13.1], "ωB97M-V": ["at once", "at once", 13.1]}}}, "fastest_reaction_by_r²SCAN+rVV10_at_250_C": {"equation": "Ru(PhEt)(Et-chd·H)* + H₂ → RuH(PhEt)(Et-chd·H)* + H*, with that H on an atom that held the fragment, and then RuC₁₆H₂₄ leaves to the gas", "doubts": ["Some of these results are doubtful; see the notes after them."], "sort": "scission of its H–H bond across the fragment's bond to the face", "lengths_at_its_top_Å": {"H–H, parting": 0.75, "H–O, forming": 2.53, "Ru–H, forming": 3.1}, "barrier_eV": {"r²SCAN+rVV10": 0.83, "rev-vdW-DF2": 0.83, "optB88-vdW": 0.8, "HSE06-D3(BJ)": 0.71, "ωB97M-V": 0.74, "spread": "0.12 eV (14%)"}, "reaction_energy_with_the_by_product_in_the_gas_eV": {"r²SCAN+rVV10": 1.11, "rev-vdW-DF2": 1.04, "optB88-vdW": 1.51, "HSE06-D3(BJ)": 1.09, "ωB97M-V": 1.23, "spread": "0.47 eV (42%)"}, "desorption_barrier_of_the_by_product_eV": {"r²SCAN+rVV10": 1.49, "rev-vdW-DF2": 1.35, "optB88-vdW": 1.76, "HSE06-D3(BJ)": 1.61, "ωB97M-V": 1.59, "spread": "0.41 eV (28%)"}, "vibrations": "calculated and estimated", "log10_prefactor_per_second_at_250_C": 12.2, "notes_on_the_results": {"doubts": ["Its saddle is very loose, or another motion's.", "Its by-product was taken away and the rest relaxed. A short scan of any bond that held it met nothing harder than the reaction itself, but no saddle was searched for, so the rate is an upper limit.", "A path with a saddle 0.68 eV lower was passed over, for its poorer product or its other stages."]}}, "log10_rate_of_the_fastest_reaction_per_site_per_second": {"r²SCAN+rVV10": [-4.1, -2.4, -1.2], "rev-vdW-DF2": [-4.1, -2.4, -1.2], "optB88-vdW": [-3.3, -1.9], "HSE06-D3(BJ)": [-1.9, -0.7, 0.1], "ωB97M-V": [-3.2, -1.7, -0.4]}, "other_reactions": [{"equation": "Ru(PhEt)(Et-chd·H)* + H₂ → RuH(PhEt)* + Et-chd·H₂", "r²SCAN+rVV10": {"reaction_energy_with_the_by_product_in_the_gas_eV": 0.34}, "notes_on_the_results": {"doubts": ["A path with a saddle 0.34 eV lower was passed over, for its poorer product or its other stages."]}}, {"equation": "Ru(PhEt)(Et-chd·H)* + H₂ → Ru(Et-chd·H)(H₂)* + PhEt", "doubts": ["Some of these results are doubtful; see the notes after them."], "r²SCAN+rVV10": {"reaction_energy_with_the_by_product_in_the_gas_eV": 1.36}, "notes_on_the_results": {"doubts": ["Its top is a constrained structure, and no saddle."]}}]}}, "comparison": {"about": "These are calculated steps on ideal slabs, and no forecast of whether or where a film grows, even where the methods agree. A rule that we built on such steps called 22 of 50 published cases of selective deposition rightly (44%), where always saying “no selectivity” gets 25. What follows comes from the same states as the rates above. The precursor's uptake is how often an empty site gains it for at least a second. Where the bound molecule stays that long, every collision is assumed to count, less any that a calculated saddle before that state turns back. Otherwise it's the collisions times the chance of its likeliest reaction that leaves its central atom there. It has a range where a product can fall back or carry that atom off, or where the whole molecule, if it ignored its neighbours, would fill most sites but leaves within a second, as the further step that uses that state up takes a second or no time. Where r²SCAN+rVV10 has a by-product leave within that second, its calculated exit is the further step, and gives no range.", "log10_of_the_precursor's_uptake_on_oxidised Mo_over_that_on_SiO₂": {"r²SCAN+rVV10": ["0.0 to 4.4", "0.2 to 7.4", "0.9 to 8.5"], "rev-vdW-DF2": ["0.5 to 6.6", "0.9 to 8.7", "0.9 to 8.1"], "optB88-vdW": [0.9, "0.0 to 4.6", "0.0 to 5.8"], "HSE06-D3(BJ)": ["0.0 to 5.1", "0.2 to 8.1", "0.9 to 8.9"], "spread": [5.7, 4.1, 3.1]}, "at_250_C": "By r²SCAN+rVV10, on oxidised Mo the precursor binds by 2.3 eV and stays, and is assumed to be taken up at every collision, which is an upper limit, as any barrier on its way in is left out. On SiO₂ the precursor is taken up by reacting (O–H* + Ru(PhEt)(Et-chd) → O–Ru(PhEt)(Et-chd·H)*), at very roughly 10^-3 s⁻¹, or at very roughly 10^4 s⁻¹ if that product, which can fall back, is used up at once. On SiO₂ the top is approximate, so the rate is rough. On SiO₂ part of that reaction's way has no calculated top, so the rate may be too high. On SiO₂ that reaction may have an easier way than the one that is given, so the rate may be too low. Its calculated uptake is left undecided between the two by all 4 methods."}, "run_times": {"about": "Measured hours of all the calculations that this pair draws on, most of which other records share. A card is a GPU.", "programs": ["dft", "dft", "PET-MAD-S 1.6.0", "simple-dftd3 1.7"], "r²SCAN+rVV10": {"core_hours": 2511.21, "card_hours": 0.61}, "rev-vdW-DF2": {"core_hours": 60.8}, "optB88-vdW": {"core_hours": 49.6}, "HSE06-D3(BJ)": {"core_hours": 152.49, "card_hours": 0.22}, "ωB97M-V": {"core_hours": 180.95, "card_hours": 0.56}, "searches, and other runs": {"core_hours": 669.99, "card_hours": 0.52}}}